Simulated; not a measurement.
{"subject": "A step of wet etching: the Si–O bond of Si(CH₂SiH₃)(OH)₂–OSiH₃, attacked in water by H₃PO₄, with 3 further water molecules", "context": "The cluster is a free molecule that stands for one site of a low-k film or a silane's monolayer, with no lattice to hold it. The etchant is met in hot phosphoric acid. Clusters and etchants are crossed systematically, so this needn't be a workable etch, and one step's rate isn't a film's etch rate.", "cluster_smiles": "O[Si:1](O)(C[SiH3])[O:2][SiH3]", "etchant_smiles": "[OH:3]P(O)(O)=O", "numbered_atoms": "1 is the centre, 2 leaves it, and 3 or an atom like it attacks. Protons on N, O, S and halogens are free to move, so the names are of the starting forms.", "total_charge": 0, "method": {"search": "A learned potential (OrbMol-v2), with a correction for the solvent that we fitted to DFT, searched at random for the complexes, intermediates and saddles, with protons passing directly or by way of the other molecules. It kept only paths on which the named etchant breaks the named bond, though a water may bind the centre too, and which leave the cluster's other bonds whole. So an attack by another of the molecules, on another bond or on a capping group may be faster. Most of that search ran on a quicker network that we taught to copy the potential, which then refined the lowest. All structures are closed shells, so no path by way of radicals, or of the solid's own electrons and holes, was searched.", "structures_and_vibrations": "B3LYP-D4 in PySCF, in a C-PCM continuum of water with SMD's radii (but at least 2 Å for metals), then converged the lowest candidates, followed each saddle downhill to both its ends by relaxations in short steps, and gave the vibrations, by differences of its forces. Its basis is def2-SVP on H to F, and def2-TZVP on heavier atoms without the main groups' f functions, with diffuse functions on N, chalcogens and halogens. Every structure, vibration and energy here is from DFT or beyond. ", "energies": "Final energies are single points by PySCF, in the def2-TZVPD basis with density fitting, in SMD's continuum of water at 25 °C, with SMD18's radii for Br and I and at least 2 Å for each metal. Elements past Kr have def2's scalar-relativistic core potentials, and there is no other relativity, no spin–orbit coupling and no counterpoise correction. The second continuum is C-PCM, with 1.2 times the van der Waals radii (1.32 Å for H, and at least 2.4 Å for metals) and no surface tensions. The values in a vacuum are on the same structures. There most ions with two or more negative charges don't bind their last electrons, which only the basis holds in. CCSD(T) is a composite estimate of its basis limit in a vacuum, with ωB97M-V's solvation energy added: Hartree–Fock in quadruple zeta, MP2's correlation extrapolated from triple and quadruple zeta (both by PySCF), and Psi4's DLPNO-CCSD(T) less its local MP2 in triple zeta, with its normal cut-offs, but for a tight one on pairs and looser ones on triples. The bases are jun-cc-pV(n+d)Z for H, B to F and Al to Cl, cc-pwCVnZ for the d block, and aug-cc-pwCVnZ less its highest diffuse shell for the heavier p block, with core potentials from Cu on. The d block's outer cores and the heavier p block's d shells are correlated, and other cores are frozen. On 14 small reactions of ours, the local approximation was 0.014 eV (0.6% of their mean size) from canonical CCSD(T) on average, and at most 0.04 eV (3%), and bound every complex a little too weakly.", "charges_and_bond_orders": "Charges, Wiberg's bond orders (both in intrinsic atomic orbitals) and frontier levels are ωB97M-V's in SMD. Atoms are numbered by their lines in that point's own structure, and angles are in degrees.", "free_energies": "A free energy adds to each method's energy the zero-point and thermal terms of a rigid rotor and harmonic oscillator, with Grimme's free-rotor entropy for soft modes, at 1 mol/L. Each state is the lowest arrangement that was found for it, with no symmetry number or entropy of conformers, so values are for one bond. Changes of conformer and of hydrogen bonds, the moves of protons away from an intermediate's centre or within the reactants' and products' complexes, and a metal's uptake of water are all taken to be fast.", "barriers_and_rates": "The barrier is the largest rise in free energy along the path, from the separate reactants, their complex, or any intermediate that is reached before that rise's top. B3LYP-D4, with estimated thermal terms, judges which minima off the path are so reached. But where such a minimum seemed deep enough to raise the barrier, and its way in lay within about 30 kJ/mol of that top, ωB97M-V at 25 °C settles it for all methods. Every method's barrier is along the path that is lowest by ωB97M-V, which needn't be its own lowest. Rates are Eyring's, with no tunnelling or recrossing. The continuum is that of pure water at 25 °C at every temperature, which is a rough stand-in for a hot or concentrated bath, and its own entropy is counted in the energy. Bringing molecules together costs a gas's entropy here, so a barrier from the separate reactants probably grows too fast with temperature, by roughly 15 kJ/mol in 100 K, and these rates give no reliable activation energy."}, "known_errors": "These calculations missed their check against measurements, in every method. On 31 measured rates of molecules in water, ωB97M-V's barriers are 13 kJ/mol (17%) off on average, which is over a hundredfold in rate. It orders 49 of 53 clearly different pairs of molecules' rates rightly, but its differences are about as far off as the measured ones are large. Against 19 etch rates of Si, Ge and their compounds, each taken as one site's barrier, it's 27 kJ/mol (30%) off, and orders only 16 of 21 clear pairs rightly, so it doesn't predict selectivities. Its 22 activation energies are 30 kJ/mol (51%) too low on average. No molecule tested an oxidation, fluoride's attack on Si, or any bond of Si or Ge but Si–O, and nothing tested HfO₂, ZrO₂, a low-k film or any III–V compound but AlN. For Si–O bonds, ωB97M-V's barriers are 13 kJ/mol (19%) too high on average for four methylsiloxanes with H₃O⁺ and OH⁻, but 30 (30%) too low against six etch rates of silica. In our own tests, three new searches in place of the one, with an earlier and less thorough way of following them up, moved 102 barriers by 4 kJ/mol (6%) on average, 13 of them by over 10, and by at most 26. Converging and vibrating the structures again in a triple-zeta basis on every atom moved 21 smaller cases' barriers by 1.2 kJ/mol (1.4%) on average, and by at most 4. The forces leave out the grid's response. Adding it, on a finer grid, moved 34 structures' free energies by 0.3 kJ/mol on average (0.4% of a typical barrier), and by at most 3.", "separate_reactants": {"about": "The zero of every level is the cluster alone at 1 mol/L, and the etchant together with its waters at 1 mol/L, each in the continuum.", "cluster": {"centre": "Si2", "centre's_charge": 1.86, "centre's_neighbours": [{"atoms": "Si2–O6", "group": "O(Si), which leaves", "length_ang": 1.63, "bond_order": 0.72, "charge": -1.02, "hydrogen_bonds_accepted": 0}, {"atoms": "Si2–O1", "group": "OH", "length_ang": 1.647, "bond_order": 0.75, "charge": -0.91, "hydrogen_bonds_accepted": 0, "angle_from_the_leaving_atom": 110}, {"atoms": "Si2–O3", "group": "OH", "length_ang": 1.649, "bond_order": 0.75, "charge": -0.91, "hydrogen_bonds_accepted": 0, "angle_from_the_leaving_atom": 103}, {"atoms": "Si2–C4", "group": "CH₂(Si)", "length_ang": 1.844, "bond_order": 0.77, "charge": -1.15, "angle_from_the_leaving_atom": 112}], "highest_filled_eV": -10.76, "lowest_empty_eV": 0.75}, "etchant_with_its_waters": {"molecules": "H₃PO₄ + 3 H₂O", "highest_filled_eV": -11.023, "imaginary_modes_counted_as_real_per_cm": ["14i"]}}, "mechanism": "associative: the centre takes a new group, and the bond breaks afterwards", "lowest_path_found": [{"point": "the reactants' complex", "molecules": "Si₃CH₁₀O₃ + H₃PO₄ + 3 H₂O", "free_energy_at_25_C_kJ_per_mol": {"ωB97M-V": 16.4, "PBE0-D3(BJ)": 8.5, "r²SCAN-D4": 8.0, "LC-ωPBE-D3(BJ)": 16.0, "ωB97M-V in C-PCM": 13.1}, "energy_without_thermal_terms_by_ωB97M-V_kJ_per_mol": -50.8, "centre": "Si2", "centre's_charge": 1.83, "centre's_neighbours": [{"atoms": "Si2–O6", "group": "O(Si), which leaves", "length_ang": 1.633, "bond_order": 0.72, "charge": -1.01, "hydrogen_bonds_accepted": 0}, {"atoms": "Si2–O1", "group": "OH", "length_ang": 1.639, "bond_order": 0.78, "charge": -0.93, "hydrogen_bonds_accepted": 0, "angle_from_the_leaving_atom": 112}, {"atoms": "Si2–O3", "group": "OH", "length_ang": 1.662, "bond_order": 0.71, "charge": -0.88, "hydrogen_bonds_accepted": 1, "angle_from_the_leaving_atom": 103}, {"atoms": "Si2–C4", "group": "CH₂(Si)", "length_ang": 1.84, "bond_order": 0.8, "charge": -1.13, "angle_from_the_leaving_atom": 110}]}, {"point": "saddle 1", "what": "Between the two ends of its descents, Si2–O12 forms.", "unstable_mode_per_cm": "83i", "that_mode_mostly_changes": ["Si2–O12"], "free_energy_at_25_C_kJ_per_mol": {"ωB97M-V": 62.2, "PBE0-D3(BJ)": 61.1, "r²SCAN-D4": 57.5, "LC-ωPBE-D3(BJ)": 65.1, "ωB97M-V in C-PCM": 55.5}, "energy_without_thermal_terms_by_ωB97M-V_kJ_per_mol": -12.0, "centre": "Si2", "centre's_charge": 1.79, "centre's_neighbours": [{"atoms": "Si2–O6", "group": "O(Si), which leaves", "length_ang": 1.695, "bond_order": 0.63, "charge": -1.03, "hydrogen_bonds_accepted": 0}, {"atoms": "Si2–O1", "group": "OH", "length_ang": 1.676, "bond_order": 0.7, "charge": -0.86, "hydrogen_bonds_accepted": 1, "angle_from_the_leaving_atom": 97}, {"atoms": "Si2–O3", "group": "OH", "length_ang": 1.677, "bond_order": 0.69, "charge": -0.86, "hydrogen_bonds_accepted": 1, "angle_from_the_leaving_atom": 96}, {"atoms": "Si2–C4", "group": "CH₂(Si)", "length_ang": 1.858, "bond_order": 0.78, "charge": -1.11, "angle_from_the_leaving_atom": 102}, {"atoms": "Si2–O12", "group": "O(P)", "length_ang": 2.215, "bond_order": 0.24, "charge": -1.0, "hydrogen_bonds_accepted": 0, "angle_from_the_leaving_atom": 176}]}, {"point": "intermediate 1", "what": "an adduct", "molecules": "Si₃CH₁₃PO₇ + 3 H₂O", "free_energy_at_25_C_kJ_per_mol": {"ωB97M-V": 60.1, "PBE0-D3(BJ)": 56.4, "r²SCAN-D4": 52.6, "LC-ωPBE-D3(BJ)": 60.4, "ωB97M-V in C-PCM": 53.0}, "energy_without_thermal_terms_by_ωB97M-V_kJ_per_mol": -14.2, "centre": "Si2", "centre's_charge": 1.78, "centre's_neighbours": [{"atoms": "Si2–O6", "group": "O(Si), which leaves", "length_ang": 1.737, "bond_order": 0.58, "charge": -1.04, "hydrogen_bonds_accepted": 0}, {"atoms": "Si2–O1", "group": "OH", "length_ang": 1.69, "bond_order": 0.69, "charge": -0.86, "hydrogen_bonds_accepted": 1, "angle_from_the_leaving_atom": 93}, {"atoms": "Si2–O3", "group": "OH", "length_ang": 1.692, "bond_order": 0.68, "charge": -0.87, "hydrogen_bonds_accepted": 1, "angle_from_the_leaving_atom": 92}, {"atoms": "Si2–C4", "group": "CH₂(Si)", "length_ang": 1.871, "bond_order": 0.75, "charge": -1.11, "angle_from_the_leaving_atom": 98}, {"atoms": "Si2–O12", "group": "O(P)", "length_ang": 1.954, "bond_order": 0.37, "charge": -0.97, "hydrogen_bonds_accepted": 0, "angle_from_the_leaving_atom": 175}]}, {"point": "saddle 2", "what": "Between the two ends of its descents, H29 moves from O13 to O3.", "unstable_mode_per_cm": "459i", "that_mode_mostly_changes": ["O13–H29", "O3–H29"], "free_energy_at_25_C_kJ_per_mol": {"ωB97M-V": 69.1, "PBE0-D3(BJ)": 62.7, "r²SCAN-D4": 58.2, "LC-ωPBE-D3(BJ)": 63.6, "ωB97M-V in C-PCM": 67.4}, "energy_without_thermal_terms_by_ωB97M-V_kJ_per_mol": -4.9, "centre": "Si2", "centre's_charge": 1.79, "centre's_neighbours": [{"atoms": "Si2–O6", "group": "O(Si), which leaves", "length_ang": 1.737, "bond_order": 0.58, "charge": -1.04, "hydrogen_bonds_accepted": 0}, {"atoms": "Si2–O1", "group": "OH", "length_ang": 1.688, "bond_order": 0.7, "charge": -0.86, "hydrogen_bonds_accepted": 1, "angle_from_the_leaving_atom": 93}, {"atoms": "Si2–O3", "group": "OH₂", "length_ang": 1.75, "bond_order": 0.56, "charge": -0.75, "hydrogen_bonds_accepted": 0, "angle_from_the_leaving_atom": 87}, {"atoms": "Si2–C4", "group": "CH₂(Si)", "length_ang": 1.869, "bond_order": 0.75, "charge": -1.1, "angle_from_the_leaving_atom": 98}, {"atoms": "Si2–O12", "group": "O(P)", "length_ang": 1.815, "bond_order": 0.46, "charge": -0.98, "hydrogen_bonds_accepted": 0, "angle_from_the_leaving_atom": 168}], "other_changing_bonds": [{"atoms": "O3–H29", "length_ang": 1.192, "bond_order": 0.42}, {"atoms": "O13–H29", "length_ang": 1.223, "bond_order": 0.41}]}, {"point": "intermediate 2", "what": "an adduct", "molecules": "Si₃CH₁₃PO₇ + 3 H₂O", "free_energy_at_25_C_kJ_per_mol": {"ωB97M-V": 63.7, "PBE0-D3(BJ)": 62.8, "r²SCAN-D4": 61.0, "LC-ωPBE-D3(BJ)": 64.7, "ωB97M-V in C-PCM": 57.1}, "energy_without_thermal_terms_by_ωB97M-V_kJ_per_mol": -14.3, "centre": "Si2", "centre's_charge": 1.77, "centre's_neighbours": [{"atoms": "Si2–O6", "group": "O(Si), which leaves", "length_ang": 1.731, "bond_order": 0.59, "charge": -1.02, "hydrogen_bonds_accepted": 1}, {"atoms": "Si2–O1", "group": "OH₂", "length_ang": 2.046, "bond_order": 0.32, "charge": -0.71, "hydrogen_bonds_accepted": 0, "angle_from_the_leaving_atom": 173}, {"atoms": "Si2–O3", "group": "OH", "length_ang": 1.673, "bond_order": 0.73, "charge": -0.86, "hydrogen_bonds_accepted": 1, "angle_from_the_leaving_atom": 97}, {"atoms": "Si2–C4", "group": "CH₂(Si)", "length_ang": 1.854, "bond_order": 0.8, "charge": -1.1, "angle_from_the_leaving_atom": 98}, {"atoms": "Si2–O12", "group": "O(P)", "length_ang": 1.695, "bond_order": 0.62, "charge": -0.96, "hydrogen_bonds_accepted": 0, "angle_from_the_leaving_atom": 94}]}, {"point": "saddle 3", "what": "Between the two ends of its descents, Si2–O6 breaks, H26 moves from O8 to O6 and H30 moves from O1 to O13.", "unstable_mode_per_cm": "686i", "that_mode_mostly_changes": ["O6–H26", "O8–H26"], "free_energy_at_25_C_kJ_per_mol": {"ωB97M-V": 88.4, "PBE0-D3(BJ)": 78.4, "r²SCAN-D4": 73.7, "LC-ωPBE-D3(BJ)": 82.5, "ωB97M-V in C-PCM": 88.9}, "energy_without_thermal_terms_by_ωB97M-V_kJ_per_mol": 20.0, "centre": "Si2", "centre's_charge": 1.78, "centre's_neighbours": [{"atoms": "Si2–O6", "group": "O(Si), which leaves", "length_ang": 2.032, "bond_order": 0.34, "charge": -0.95, "hydrogen_bonds_accepted": 1}, {"atoms": "Si2–O1", "group": "OH", "length_ang": 1.752, "bond_order": 0.56, "charge": -0.85, "hydrogen_bonds_accepted": 1, "angle_from_the_leaving_atom": 172}, {"atoms": "Si2–O3", "group": "OH", "length_ang": 1.662, "bond_order": 0.76, "charge": -0.89, "hydrogen_bonds_accepted": 0, "angle_from_the_leaving_atom": 87}, {"atoms": "Si2–C4", "group": "CH₂(Si)", "length_ang": 1.863, "bond_order": 0.77, "charge": -1.1, "angle_from_the_leaving_atom": 89}, {"atoms": "Si2–O12", "group": "O(P)", "length_ang": 1.687, "bond_order": 0.62, "charge": -0.98, "hydrogen_bonds_accepted": 0, "angle_from_the_leaving_atom": 85}], "other_changing_bonds": [{"atoms": "O1–H30", "length_ang": 1.435, "bond_order": 0.23}, {"atoms": "O6–H26", "length_ang": 1.244, "bond_order": 0.38}, {"atoms": "O8–H26", "length_ang": 1.173, "bond_order": 0.45}, {"atoms": "O13–H30", "length_ang": 1.057, "bond_order": 0.59}]}, {"point": "the products' complex", "molecules": "Si₂CH₉PO₆ + SiH₄O + 3 H₂O", "free_energy_at_25_C_kJ_per_mol": {"ωB97M-V": 22.2, "PBE0-D3(BJ)": 12.7, "r²SCAN-D4": 13.3, "LC-ωPBE-D3(BJ)": 20.0, "ωB97M-V in C-PCM": 19.2}, "energy_without_thermal_terms_by_ωB97M-V_kJ_per_mol": -46.2, "centre": "Si2", "centre's_charge": 1.84, "centre's_neighbours": [{"atoms": "Si2–O6", "group": "OH(Si), which leaves", "length_ang": 3.558, "bond_order": 0, "charge": -0.9, "hydrogen_bonds_accepted": 1}, {"atoms": "Si2–O1", "group": "OH", "length_ang": 1.63, "bond_order": 0.8, "charge": -0.91, "hydrogen_bonds_accepted": 0}, {"atoms": "Si2–O3", "group": "OH", "length_ang": 1.647, "bond_order": 0.74, "charge": -0.88, "hydrogen_bonds_accepted": 1}, {"atoms": "Si2–C4", "group": "CH₂(Si)", "length_ang": 1.833, "bond_order": 0.8, "charge": -1.14}, {"atoms": "Si2–O12", "group": "O(P)", "length_ang": 1.668, "bond_order": 0.65, "charge": -0.98, "hydrogen_bonds_accepted": 0}]}], "barrier": {"at_25_C_kJ_per_mol": {"ωB97M-V": 88.4, "PBE0-D3(BJ)": 78.4, "r²SCAN-D4": 73.7, "LC-ωPBE-D3(BJ)": 82.5, "ωB97M-V in C-PCM": 88.9}, "range_over_the_methods_kJ_per_mol": 15.2, "that_range_as_percent_of_ωB97M-V's_barrier": 17, "by_ωB97M-V_it_runs": "from the separate reactants to saddle 3", "its_parts_by_ωB97M-V_kJ_per_mol": {"energy_in_a_vacuum": -27.0, "the_continuum": 47.0, "zero_point_energy": 3.5, "thermal_enthalpy": -6.2, "minus_T_times_entropy": 71.2}, "the_same_rise_by_the_structures'_B3LYP-D4_kJ_per_mol": 79.7}, "rates": [{"celsius": 25, "barrier_by_ωB97M-V_kJ_per_mol": 88.4, "log10_of_the_rate_per_second_with_1_mol_per_L_of_etchant": {"ωB97M-V": -2.7, "PBE0-D3(BJ)": -1.0, "r²SCAN-D4": -0.1, "LC-ωPBE-D3(BJ)": -1.7, "ωB97M-V in C-PCM": -2.8}, "log10_of_the_dilute_rate_constant_from_the_separate_reactants_by_ωB97M-V_L_per_mol_s": -2.7}, {"celsius": 80, "barrier_by_ωB97M-V_kJ_per_mol": 101.3, "log10_of_the_rate_per_second_with_1_mol_per_L_of_etchant": {"ωB97M-V": -2.1, "PBE0-D3(BJ)": -0.6, "r²SCAN-D4": 0.1, "LC-ωPBE-D3(BJ)": -1.3, "ωB97M-V in C-PCM": -2.2}}, {"celsius": 160, "barrier_by_ωB97M-V_kJ_per_mol": 120.1, "log10_of_the_rate_per_second_with_1_mol_per_L_of_etchant": {"ωB97M-V": -1.5, "PBE0-D3(BJ)": -0.3, "r²SCAN-D4": 0.2, "LC-ωPBE-D3(BJ)": -0.8, "ωB97M-V in C-PCM": -1.6}}], "another_path": {"mechanism": "associative: the centre takes a new group, and the bond breaks afterwards", "points": ["the reactants' complex", "saddle 1", "intermediate 1", {"point": "saddle 4", "what": "Between the two ends of its descents, Si2–O6 breaks and H26 moves from O8 to O6.", "unstable_mode_per_cm": "673i", "that_mode_mostly_changes": ["O6–H26", "O8–H26"], "free_energy_at_25_C_kJ_per_mol": {"ωB97M-V": 89.9, "PBE0-D3(BJ)": 78.2, "r²SCAN-D4": 73.2, "LC-ωPBE-D3(BJ)": 82.2, "ωB97M-V in C-PCM": 87.8}, "energy_without_thermal_terms_by_ωB97M-V_kJ_per_mol": 15.6, "centre": "Si2", "centre's_charge": 1.76, "centre's_neighbours": [{"atoms": "Si2–O6", "group": "O(Si), which leaves", "length_ang": 1.92, "bond_order": 0.4, "charge": -0.93, "hydrogen_bonds_accepted": 1}, {"atoms": "Si2–O1", "group": "OH", "length_ang": 1.755, "bond_order": 0.58, "charge": -0.89, "hydrogen_bonds_accepted": 1, "angle_from_the_leaving_atom": 172}, {"atoms": "Si2–O3", "group": "OH", "length_ang": 1.691, "bond_order": 0.69, "charge": -0.85, "hydrogen_bonds_accepted": 1, "angle_from_the_leaving_atom": 84}, {"atoms": "Si2–C4", "group": "CH₂(Si)", "length_ang": 1.868, "bond_order": 0.77, "charge": -1.1, "angle_from_the_leaving_atom": 90}, {"atoms": "Si2–O12", "group": "O(P)", "length_ang": 1.704, "bond_order": 0.61, "charge": -0.97, "hydrogen_bonds_accepted": 0, "angle_from_the_leaving_atom": 87}], "other_changing_bonds": [{"atoms": "O6–H26", "length_ang": 1.226, "bond_order": 0.39}, {"atoms": "O8–H26", "length_ang": 1.182, "bond_order": 0.44}]}, "the products' complex"], "barrier_at_25_C_kJ_per_mol": {"ωB97M-V": 89.9, "PBE0-D3(BJ)": 78.2, "r²SCAN-D4": 73.2, "LC-ωPBE-D3(BJ)": 82.2, "ωB97M-V in C-PCM": 87.8}}, "net_reaction": {"about": "That bond's reaction with the neutral reagent, between separate molecules in the continuum with no explicit water, each at 1 mol/L but for water, which is pure. Against eight measured equilibria, ωB97M-V's net reactions are 28 kJ/mol (109%) too favourable for the four in which HF replaces a borate's OH, and 6 (47%) off on average for the rest.", "smiles": "O=P(O)(O)O + O[Si](O)(C[SiH3])O[SiH3] >> O=P(O)(O)O[Si](O)(O)C[SiH3] + O[SiH3]", "free_energy_at_25_C_kJ_per_mol": {"ωB97M-V": 6.9, "PBE0-D3(BJ)": 6.8, "r²SCAN-D4": 7.4, "LC-ωPBE-D3(BJ)": 7.1, "CCSD(T)": 7.6, "ωB97M-V in C-PCM": 5.5}, "energy_without_thermal_terms_by_ωB97M-V_kJ_per_mol": 2.8}, "other_saddles_or_held_points": {"about": "These are the structures' own B3LYP-D4 energies, with no thermal terms, above the reactants' complex. None is on the paths above.", "list": [{"between": ["the products' complex", "a side reaction's product"], "is_a_saddle": true, "energy_kJ_per_mol": 75.3, "changing_bonds_ang": ["O–Si 1.82", "O–H 1.16", "Si–O 1.98", "O–H 1.04", "O–H 1.47", "O–H 1.26"]}]}, "starts_in_the_search": 9554, "series": ["Si(OH)₂R–OSiH₃, in which what changes is the group R on the centre", "Si(CH₂SiH₃)(OH)₂–OSiH₃ with each etchant"], "structures_ang": {"the separate cluster": ["O -1.014 1.375 -1.493", "Si -0.791 0.873 0.060", "O -1.756 1.722 1.092", "C -1.087 -0.947 0.074", "Si -0.085 -1.966 -1.141", "O 0.716 1.238 0.562", "Si 2.195 0.814 1.136", "H -0.946 2.319 -1.699", "H -2.714 1.701 0.945", "H -0.874 -1.316 1.093", "H -2.158 -1.138 -0.118", "H 1.363 -1.646 -1.023", "H -0.506 -1.691 -2.538", "H -0.257 -3.418 -0.878", "H 2.598 1.795 2.171", "H 2.138 -0.544 1.731", "H 3.178 0.829 0.027"], "the reactants' complex": ["O 1.560 0.070 0.580", "Si 1.185 1.010 -0.709", "O -0.079 2.009 -0.302", "C 2.691 1.915 -1.256", "Si 4.159 0.873 -1.788", "O 0.580 0.125 -1.941", "Si -0.111 -1.260 -2.494", "O -0.776 -0.872 1.560", "P -2.037 -0.068 1.593", "O -2.046 1.021 2.727", "O -2.308 0.664 0.219", "O -3.327 -0.873 1.892", "O -3.529 -3.140 0.770", "O -0.226 2.906 2.283", "O -0.858 -3.513 0.832", "H 0.778 -0.332 1.034", "H -0.035 2.463 0.575", "H 3.019 2.581 -0.438", "H 2.409 2.563 -2.104", "H 5.261 1.740 -2.280", "H 4.675 0.065 -0.653", "H 3.776 -0.056 -2.883", "H 0.440 -2.429 -1.767", "H -1.579 -1.209 -2.299", "H 0.196 -1.383 -3.938", "H -0.529 3.814 2.449", "H -1.358 1.746 2.621", "H -1.526 1.207 -0.098", "H -3.859 -3.062 -0.139", "H -2.571 -3.399 0.686", "H -0.732 -2.562 1.065", "H 0.587 2.805 2.805", "H -3.429 -1.790 1.414", "H -0.400 -3.630 -0.014"], "saddle 1": ["O -0.948 0.757 1.448", "Si -0.830 0.663 -0.222", "O -1.210 -0.818 -0.911", "C 0.379 1.791 -1.071", "Si 0.812 1.322 -2.829", "O -2.309 1.408 -0.586", "Si -3.049 2.738 -1.170", "O 0.509 -2.660 1.453", "P 1.550 -1.793 0.645", "O 1.964 -2.670 -0.572", "O 2.879 -1.722 1.474", "O 1.017 -0.440 0.308", "O 0.179 -2.608 -2.394", "O -0.312 -1.034 3.335", "O 2.391 -0.730 3.822", "H -1.748 1.233 1.722", "H -2.120 -0.821 -1.246", "H -0.053 2.806 -1.102", "H 1.318 1.853 -0.501", "H 1.598 0.064 -2.876", "H 1.622 2.392 -3.472", "H -0.414 1.128 -3.648", "H -2.888 3.889 -0.242", "H -2.490 3.125 -2.492", "H -4.496 2.449 -1.327", "H 0.104 -2.156 2.228", "H 1.290 -2.675 -1.351", "H 2.760 -1.304 2.398", "H -0.376 -1.913 -1.955", "H 0.502 -2.203 -3.215", "H -0.605 -0.326 2.701", "H -1.053 -1.200 3.937", "H 2.623 0.209 3.905", "H 1.405 -0.755 3.807"], "intermediate 1": ["O -0.927 0.703 1.482", "Si -0.720 0.564 -0.189", "O -1.204 -0.868 -0.950", "C 0.400 1.778 -1.069", "Si 0.811 1.322 -2.835", "O -2.240 1.329 -0.540", "Si -2.941 2.682 -1.103", "O 0.482 -2.636 1.459", "P 1.490 -1.764 0.628", "O 1.920 -2.625 -0.584", "O 2.811 -1.591 1.439", "O 0.901 -0.428 0.265", "O 0.195 -2.608 -2.432", "O -0.346 -1.079 3.371", "O 2.345 -0.639 3.785", "H -1.740 1.188 1.693", "H -2.104 -0.779 -1.299", "H -0.062 2.779 -1.090", "H 1.355 1.874 -0.530", "H 1.625 0.080 -2.896", "H 1.588 2.404 -3.497", "H -0.421 1.099 -3.638", "H -2.604 3.865 -0.263", "H -2.518 2.983 -2.497", "H -4.416 2.506 -1.089", "H 0.085 -2.147 2.254", "H 1.254 -2.649 -1.384", "H 2.684 -1.180 2.372", "H -0.389 -1.931 -1.995", "H 0.531 -2.184 -3.237", "H -0.643 -0.361 2.745", "H -1.092 -1.277 3.956", "H 2.527 0.311 3.858", "H 1.362 -0.721 3.813"], "saddle 2": ["O -1.689 -0.070 1.308", "Si -0.976 0.169 -0.203", "O -1.355 -0.889 -1.545", "C 0.423 1.388 -0.428", "Si 1.278 1.264 -2.087", "O -2.276 1.183 -0.750", "Si -2.706 2.725 -1.030", "O 1.166 -2.731 1.914", "P 1.409 -1.980 0.539", "O 1.756 -2.970 -0.527", "O 2.631 -1.005 0.758", "O 0.151 -1.176 0.260", "O -0.060 -2.743 -2.391", "O -0.123 -0.897 3.344", "O 2.184 0.531 2.836", "H -2.471 0.481 1.453", "H -2.022 -0.550 -2.163", "H 0.070 2.427 -0.318", "H 1.189 1.222 0.344", "H 1.836 -0.095 -2.307", "H 2.399 2.236 -2.186", "H 0.332 1.551 -3.198", "H -1.901 3.330 -2.126", "H -4.137 2.765 -1.424", "H -2.529 3.572 0.182", "H 0.672 -2.155 2.571", "H 0.691 -2.894 -1.725", "H 2.508 -0.364 1.533", "H -0.717 -1.802 -1.971", "H 0.360 -2.482 -3.227", "H -0.788 -0.583 2.674", "H -0.600 -1.029 4.177", "H 1.960 1.438 2.575", "H 1.334 0.133 3.140"], "intermediate 2": ["O 0.998 0.466 1.797", "Si -0.293 0.945 0.283", "O -1.471 0.632 1.428", "C 0.630 2.549 0.164", "Si 2.046 2.492 -1.066", "O -1.350 1.167 -1.070", "Si -2.537 2.195 -1.561", "O -0.384 -0.745 -2.742", "P 0.083 -1.521 -1.447", "O -1.193 -2.279 -0.939", "O 1.234 -2.398 -1.757", "O 0.428 -0.443 -0.371", "O 1.116 -2.069 2.414", "O -1.574 -2.169 1.629", "O 2.673 -3.193 0.455", "H 0.859 0.960 2.620", "H -2.381 0.811 1.143", "H 1.044 2.861 1.135", "H -0.056 3.340 -0.179", "H 1.562 2.069 -2.405", "H 2.667 3.835 -1.203", "H 3.097 1.538 -0.629", "H -3.068 1.691 -2.849", "H -3.625 2.233 -0.550", "H -2.007 3.569 -1.746", "H -0.894 0.055 -2.464", "H -1.353 -2.310 0.064", "H 1.669 -2.518 1.725", "H 0.192 -2.326 2.215", "H 1.055 -0.516 2.051", "H -1.687 -1.201 1.759", "H -2.366 -2.593 1.996", "H 2.699 -4.162 0.476", "H 2.188 -2.967 -0.374"], "saddle 3": ["O 0.264 0.489 1.981", "Si -0.499 1.031 0.500", "O -2.009 1.097 1.191", "C 0.585 2.520 0.215", "Si 2.044 2.152 -0.903", "O -1.415 1.396 -1.277", "Si -1.941 2.767 -2.027", "O -1.227 -0.740 -2.356", "P -0.498 -1.498 -1.231", "O -1.638 -2.303 -0.480", "O 0.640 -2.367 -1.646", "O 0.008 -0.408 -0.220", "O 1.186 -1.809 2.258", "O -0.862 -3.455 1.819", "O 2.631 -2.248 0.190", "H 0.222 1.072 2.752", "H -2.729 1.311 0.581", "H 0.994 2.865 1.179", "H 0.037 3.371 -0.221", "H 1.599 1.684 -2.240", "H 2.874 3.371 -1.099", "H 2.910 1.102 -0.308", "H -2.914 2.386 -3.082", "H -2.601 3.657 -1.038", "H -0.819 3.510 -2.657", "H -1.390 0.344 -1.940", "H -1.349 -2.780 0.347", "H 1.800 -1.986 1.449", "H 0.416 -2.442 2.162", "H 0.798 -0.830 2.164", "H -0.602 -4.389 1.752", "H -1.566 -3.431 2.489", "H 3.094 -3.098 0.233", "H 1.960 -2.342 -0.538"], "the products' complex": ["O -2.103 1.415 0.903", "Si -0.532 0.986 0.841", "O -0.143 0.304 2.288", "C 0.665 2.326 0.475", "Si 2.486 1.879 0.366", "O -3.026 1.456 -1.653", "Si -2.523 2.594 -2.751", "O -2.138 -1.026 -1.939", "P -1.069 -1.408 -0.979", "O -1.669 -2.226 0.210", "O 0.070 -2.227 -1.657", "O -0.341 -0.153 -0.363", "O 1.799 -1.687 2.106", "O -0.116 -3.578 1.720", "O 2.349 -2.193 -0.518", "H -2.562 1.526 0.033", "H -0.827 -0.186 2.772", "H 0.550 3.108 1.247", "H 0.372 2.781 -0.488", "H 2.724 0.880 -0.707", "H 3.286 3.092 0.057", "H 2.971 1.315 1.650", "H -1.041 2.619 -2.840", "H -3.081 2.313 -4.097", "H -3.018 3.898 -2.256", "H -2.758 0.507 -1.820", "H -1.021 -2.766 0.802", "H 2.478 -1.678 2.798", "H 2.223 -1.957 0.435", "H 1.221 -0.910 2.274", "H 0.651 -2.989 1.931", "H 0.261 -4.333 1.242", "H 2.870 -1.466 -0.894", "H 0.992 -2.219 -1.187"], "saddle 4": ["O -1.956 0.064 -1.076", "Si -0.887 0.040 0.315", "O -0.821 1.725 0.449", "C -1.974 -0.994 1.427", "Si -1.586 -2.824 1.378", "O 0.480 0.076 1.662", "Si 0.591 1.065 2.990", "O 2.309 -1.099 0.667", "P 1.712 -1.295 -0.732", "O 2.451 -0.681 -1.880", "O 1.614 -2.873 -0.908", "O 0.243 -0.761 -0.678", "O -0.909 1.171 -3.254", "O 1.542 1.571 -2.679", "O 1.469 2.898 -0.480", "H -2.864 0.342 -0.889", "H -1.462 2.181 -0.117", "H -3.031 -0.880 1.133", "H -1.883 -0.677 2.477", "H -2.499 -3.581 2.277", "H -0.193 -3.091 1.820", "H -1.746 -3.372 0.006", "H -0.757 1.300 3.553", "H 1.225 2.362 2.654", "H 1.436 0.366 3.990", "H 1.482 -0.521 1.283", "H 0.676 2.505 -0.037", "H 0.552 1.406 -2.935", "H -1.012 0.552 -3.992", "H -1.345 0.732 -2.465", "H 1.540 2.136 -1.820", "H 1.932 0.663 -2.405", "H 2.222 2.663 0.085", "H 1.447 -3.169 -1.820"]}, "run_times": ["search by a learned potential (OrbMol-v2) plus a model of solvation (34 atoms): 839 s on 32 vCPUs (Intel Xeon).", "convergence of saddles, with the descents to their ends, by B3LYP-D4 in C-PCM water, in PySCF, 6 runs (34 atoms): 572 to 1,985 s each on 16 vCPUs (AMD EPYC, Intel Xeon).", "relaxation of the lowest candidates by B3LYP-D4 in C-PCM water, in PySCF, 4 runs (34 atoms): 777 to 965 s each on 16 vCPUs (AMD EPYC, Intel Xeon).", "vibrations by B3LYP-D4 in C-PCM water, in PySCF, 8 runs (34 atoms): 1,037 to 3,323 s each on 32 vCPUs (AMD EPYC, Intel Xeon).", "def2-TZVPD single points in PySCF, in four functionals in SMD water, and in ωB97M-V also in C-PCM and a vacuum, 9 runs (34 atoms): 1,000 to 1,396 s each on 8 vCPUs (AMD EPYC, Intel Xeon).", "search by a learned potential (OrbMol-v2) plus a model of solvation, 3 runs (17 to 19 atoms): 157 to 428 s each on 16 vCPUs (AMD EPYC, Intel Xeon).", "relaxation of the lowest candidates by B3LYP-D4 in C-PCM water, in PySCF, 2 runs (17 to 19 atoms): 210 to 296 s each on 8 vCPUs (AMD EPYC, Intel Xeon).", "vibrations by B3LYP-D4 in C-PCM water, in PySCF, 3 runs (17 to 19 atoms): 212 to 398 s each on 16 vCPUs (AMD EPYC, Intel Xeon).", "relaxation of the lowest candidates by B3LYP-D4 in C-PCM water, in PySCF, 3 runs (6 to 17 atoms): 17 to 276 s each on 4 vCPUs (AMD EPYC).", "search by a learned potential (OrbMol-v2) plus a model of solvation, 2 runs (6 to 8 atoms): 18 to 161 s each on 4 vCPUs (AMD EPYC).", "vibrations by B3LYP-D4 in C-PCM water, in PySCF, 2 runs (6 to 8 atoms): 21 to 79 s each on 4 vCPUs (AMD EPYC).", "def2-TZVPD single points in PySCF, in four functionals in SMD water, and in ωB97M-V also in C-PCM and a vacuum, 5 runs (6 to 19 atoms): 39 to 433 s each on 4 vCPUs (AMD EPYC)."]}